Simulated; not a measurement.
{"formula": "Mg2TiRh5B2", "space_group": "P4/mbm", "property": "Seebeck coefficient against doping and temperature", "of": {"carriers": "holes"}, "method": {"name": "Boltzmann equation at a constant relaxation time, on HSE06's bands with spin–orbit coupling, as our own script fitted them to its levels and r²SCAN's", "program": "The DFT code and BoltzTraP2 26.3.1", "known_error": "In our tests on five undoped semimetals at 300 K, it had the wrong sign in two, and missed the measured coefficients by 8 to 79 μV/K, while it gave another, Fe₂VAl, a false gap of about 1 eV. In later tests with the DFT code on ScAs and WSi₂, whose bands overlap by over 1 eV, it had the right signs, and missed their small coefficients by up to 7 μV/K. Our only test on a doped crystal whose bands overlap by over 0.1 eV in r²SCAN was Cu₃SbSe₄, which is really a semiconductor, and there it missed measured coefficients by up to 370 μV/K."}, "notes": ["Each mass is that of one parabolic band with as many holes and the same conductivity or Seebeck coefficient. Those are of the holes alone, and count the undoped crystal's own among them. The Seebeck mass is null where no such band was found.", "The values without an axis are for grains of all orientations side by side.", "While one sign of carrier conducts, the coefficient depends on how the relaxation time changes with energy, and not on its length. The second set of values has scattering in proportion to the density of states, which in doped crystals missed measurements by more, nearly always falling short, and sometimes had the wrong sign. Among undoped semimetals it had the measured sign in CoSi, NbP, NbAs, TaAs and ScAs, but on r²SCAN's bands not in Fe₂VAl.", "Doping only moves the Fermi level in the static crystal's bands, which is crude at 10²¹ per cm³. Phonon drag and polarons are left out, and whether the crystal can be so doped or so heated isn't calculated."], "caution": "Some of these results are doubtful; see the notes after them.", "structure": {"cell": {"a": 9.388, "c": 2.936}, "sites": [["Mg", "4g", 0.1764, 0.6764, 0], ["Ti", "2a", 0, 0, 0], ["Rh", "2c", 0, 0.5, 0.5], ["Rh", "8j", 0.071, 0.2163, 0.5], ["B", "4g", 0.3764, 0.8764, 0]], "relaxed_in": "r²SCAN", "starting_structure": "a calculated one from the Materials Cloud three-dimensional crystals database, as copied in the data set Massive Atomic Diversity"}, "values": {"net_doping_per_cm3": [1e+18, 1e+19, 1e+20, 1e+21], "seebeck_coefficient_microvolt_per_K": {"300 K": [-2, -2, -3, -2], "600 K": [1, 1, 1, -1], "900 K": [7, 7, 6, 4]}, "seebeck_coefficient_with_scattering_by_density_of_states_microvolt_per_K": {"300 K": [-10, -10, -11, -17], "600 K": [-13, -13, -14, -22], "900 K": [-11, -11, -12, -20]}, "seebeck_coefficient_by_axis_microvolt_per_K": {"a": {"300 K": [-4, -4, -5, -4], "600 K": [-2, -2, -3, -4], "900 K": [-1, -1, -1, -2]}, "c": {"300 K": [0, 0, -1, -1], "600 K": [5, 4, 4, 1], "900 K": [12, 12, 12, 8]}}, "conductivity_over_relaxation_time_1e18_per_ohm_m_s": {"300 K": [290, 290, 290, 280], "600 K": [290, 290, 290, 290], "900 K": [280, 280, 280, 280]}, "conductivity_over_relaxation_time_by_axis_1e18_per_ohm_m_s": {"a": {"300 K": [190, 190, 190, 180], "600 K": [190, 190, 190, 180], "900 K": [190, 190, 190, 190]}, "c": {"300 K": [500, 500, 500, 490], "600 K": [480, 480, 480, 490], "900 K": [470, 470, 470, 480]}}, "undoped_seebeck_coefficient_microvolt_per_K": {"300 K": -2, "600 K": 1, "900 K": 7}, "undoped_seebeck_coefficient_with_scattering_by_density_of_states_microvolt_per_K": {"300 K": -10, "600 K": -13, "900 K": -11}, "undoped_seebeck_coefficient_by_axis_microvolt_per_K": {"a": {"300 K": -4, "600 K": -2, "900 K": -1}, "c": {"300 K": 0, "600 K": 5, "900 K": 12}}, "undoped_conductivity_over_relaxation_time_1e18_per_ohm_m_s": {"300 K": 290, "600 K": 290, "900 K": 280}, "undoped_conductivity_over_relaxation_time_by_axis_1e18_per_ohm_m_s": {"a": {"300 K": 190, "600 K": 190, "900 K": 190}, "c": {"300 K": 500, "600 K": 480, "900 K": 470}}, "undoped_carriers_of_each_sign_per_cm3": {"300 K": 3.8e+21, "600 K": 3.9e+21, "900 K": 3.9e+21}, "fermi_level_below_the_valence_band_top_eV": {"300 K": [0.93, 0.93, 0.94, 1.0], "600 K": [0.92, 0.92, 0.93, 0.99], "900 K": [0.92, 0.92, 0.93, 0.98]}, "conductivity_mass_in_electron_masses": {"300 K": [0.45, 0.46, 0.47, 0.57], "600 K": [0.47, 0.47, 0.48, 0.57], "900 K": [0.49, 0.49, 0.5, 0.58]}, "seebeck_mass_in_electron_masses": {"300 K": [null, null, null, null], "600 K": [null, null, null, null], "900 K": [0.37, 0.37, 0.35, 0.24]}, "highest_power_factor_over_relaxation_time_1e10_W_per_m_K2_s": {"600 K": 0.062, "900 K": 1.2}, "doping_at_that_power_factor_per_cm3": {"600 K": 1e+17, "900 K": 1e+17}, "seebeck_coefficient_at_that_power_factor_microvolt_per_K": {"600 K": 1, "900 K": 7}, "overlap_of_these_bands_eV": 2.37}, "ground_state": {"method": "r²SCAN", "program": "dft", "energy_above_hull_meV_per_atom": 2, "magnetic_order": "none"}, "notes_on_the_results": {"notes": ["The bands are r²SCAN's, corrected by a fit to HSE06's own levels at 63 k-points. Near the edges the fit misses a point that is left out of it by about 29 meV, on average.", "The bands have an overlap of 2.37 eV, against an overlap of 1.69 eV in r²SCAN with spin–orbit coupling. A narrow gap or an overlap can change much with the method, and these results with it.", "Within 0.3 eV of their top, the valence bands have maxima at a point near k = (0.5, 0.5, 0.39) (2 valleys). Here k is in the reciprocal axes of the conventional cell. Near the conduction band's bottom the fit misses one of HSE06's own levels by 38 meV. Valleys with a barrier of under 15 meV between them count as one.", "BoltzTraP2 interpolated the bands from 640 k-points that symmetry leaves distinct, and misses further points in and around the overlap by about 9 meV.", "If the real crystal has a gap, even HSE06 may leave it too narrow or closed, since the structure was relaxed without one, which can move the bonds that set it.", "The undoped crystal's own electrons and holes change the coefficient by 10 μV/K or more up to 10²¹ per cm³ at 300 K, up to 10²¹ at 600 K and up to 10²¹ at 900 K, and the second set's often at heavier doping and lower temperature too. Those values, of which some even have their sign reversed, hang on the overlap, and on giving electrons and holes the same relaxation time.", "The undoped values hang on the overlap, and the coefficient above all on the assumption that electrons and holes have the same relaxation time. At 600 and 900 K the two sets disagree even in its sign, so the bands alone don't settle it.", "The highest power factor is sought among the dopings of 10¹⁷ to 10²¹ per cm³ that give the coefficient the carriers' own sign, and leave the Fermi level within 0.5 eV of the overlap. At 600 and 900 K it is still rising at one of those limits. At 300 K there is no such doping. At 600 and 900 K its coefficient is under 100 μV/K in size, so the carriers' own conduction of heat would leave a poor thermoelectric."]}, "run_times": {"this_property": ["r²SCAN+SOC single point with band energies, 19 runs (20 atoms, 224 k-points): from 29 s (bands at 9 k-points) to 97 s (bands at 50 k-points) on 16 vCPUs, summing to 16 min.", "Gaussian-process model of a hybrid's correction to the bands, 5 runs: 1 to 2 s each on 4 vCPUs (AMD EPYC), summing to 9 s.", "HSE06+SOC single point with band energies, 9 runs (20 atoms, 20 k-points, bands at 6 k-points, light settings): 47 to 81 s each on 32 vCPUs (AMD EPYC), summing to 10 min.", "BoltzTraP2, band interpolation and Boltzmann transport (20 atoms, 40 bands, 640 irreducible k-points): 23 s on 4 vCPUs (AMD EPYC).", "BoltzTraP2, band interpolation and search for valleys (20 atoms, 40 bands, 640 irreducible k-points): 10 s on 4 vCPUs (AMD EPYC).", "Together these used 9.8 vCPU-hours."]}}